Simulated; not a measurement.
{"formula": "Y2O3", "space_group": "Ia-3", "property": "point defect", "of": {"defect": "Zn on Y's site", "site": ["Y", "24d", 0.2826, 0, 0.25]}, "method": {"name": "r²SCAN supercell at one k-point, searched from several starting structures in PBEsol, corrected for its size, and set against HSE06's band edges, with the energies of the states that are stable or nearly so from a larger supercell of 160 atoms", "program": "VASP 6.6.1, with our DFT code for the band edges and the permittivity, and pydefect 0.10.1 for the correction", "known_error": "Twenty-four acceptors' levels were 0.26 eV from measured ones on average, and mostly too deep, and localised holes were up to 0.8 eV too deep; formation energies were 0.5 eV off for Schottky and Frenkel pairs, nearly all in halides, and a like calculation of neutral oxygen vacancies was 0.8 eV off; those tests had no larger supercell, with which 21 acceptors' error fell from 0.22 to 0.16 eV."}, "notes": ["The remaining notes are on the crystal's structure and ground state.", "The gap in r²SCAN is typically 20 to 30% too narrow, by our tests."], "caution": "Some of these results are doubtful; see the notes after them.", "values": {"host_band_gap_eV": 5.65, "stable_charges": null, "transition_levels": [{"charges": "+3/+2", "above_valence_band_eV": null, "below_conduction_band_eV": null}, {"charges": "+2/0", "above_valence_band_eV": null, "below_conduction_band_eV": null}, {"charges": "0/-1", "above_valence_band_eV": 1.43, "below_conduction_band_eV": 4.22, "kind": "hole localised at the defect"}], "formation_energy_with_fermi_level_at_valence_band_top_eV": {"+3": 0.54, "+2": null, "+1": 1.88, "0": 2.52, "-1": 3.95}, "formation_energy_with_fermi_level_in_mid_gap_eV": 1.13, "growth_for_these_energies": {"favours_the_defect": "most", "chemical_potentials_from_elements_at_0_K_eV": {"Zn": -2.17, "Y": -8.03}, "in_equilibrium_with": ["O₂ gas at 1000 K and 1 bar", "solid ZnO from the Materials Project"]}, "unpaired_electrons": {"+3": 2, "0": 1, "-1": 0}, "capture_of_a_carrier": {"charge_before": 0, "captures": "electron", "zero_phonon_line_eV": 4.22, "relaxation_energy_eV": 1.06, "mean_phonon_energy_meV": 49, "huang_rhys_factor": 21.6, "classical_barrier_to_nonradiative_capture_eV": 2.38, "emission_peak_if_radiative_eV": 3.17, "emission_width_at_300_K_eV": 0.62}}, "structure": {"cell": {"a": 10.61}, "sites": [["Y", "8a", 0, 0, 0], ["Y", "24d", 0.2826, 0, 0.25], ["O", "48e", 0.0983, 0.1408, 0.6299]], "relaxed_in": "r²SCAN", "starting_structure": "a measured one from the Crystallography Open Database"}, "ground_state": {"method": "r²SCAN", "program": "our DFT code", "energy_above_hull_meV_per_atom": 0, "magnetic_order": "none"}, "notes_on_the_results": {"notes": ["Charges from +3 to −1 were calculated, in a supercell of 80 atoms whose images lie 10.6 Å apart. There, at one mean-value k-point, away from Γ, VASP relaxed 50 defect structures with PBEsol, and then, with r²SCAN, the best at each charge that the defect held. A relaxation stops, often at its first step in the second functional, once it is predicted to gain under 4 meV more in the first or 8 meV in the second, and that gain is counted. One that runs out of steps may have up to 50 meV left. The size correction (after Kumagai and Oba) uses a static permittivity of 12.8. Each of two sites of Y had its own search through the charges. The numbers here are for the site Y2, on which the defect costs least in r²SCAN, to within 0.05 eV, at a charge of 0.", "Aligned by the mean electrostatic potential, HSE06's valence-band top lies 0.74 eV below r²SCAN's, and its conduction-band bottom 0.24 eV above r²SCAN's, whose gap is 4.67 eV with the supercell's settings. Unless it is said below, a deep level stays put while those edges move, so its depth changes by that edge's shift.", "With r²SCAN, VASP also relaxed the states that are stable or nearly so in a larger supercell, of 160 atoms whose images lie 15.0 Å apart, and corrected them likewise. That changed their energies by +0.15 eV at +3, +0.02 eV at +1, −0.01 eV at 0, −0.01 eV at 0 with the hole trapped and +0.01 eV at −1. The results include those changes, while the structures, the relaxation that follows a capture and any other state's energy are the first cell's. Counting from the valence-band top, the first cell alone gave (+3/0) unsettled at 0.72 eV; (0/−1) at 1.40 eV.", "The level (+2/0) isn't given: a further electron may well be held like the one before it, but this method can't show how deeply. Whatever that state's energy, the charges +3 and +1 cross 0.67 eV above the valence-band top and 4.98 eV below the conduction-band bottom. At the level (0/−1) the hole is localised on a single O (one with 3 Y neighbours). Its energy is taken from the orbital that it empties, in the distorted cell with that orbital filled, since r²SCAN would spread it out, and moves with the valence-band top from r²SCAN to HSE06.", "At a charge of −1, it has 4 O at 2.07 to 2.29 Å, where Y had 6 O at 2.25 to 2.33 Å (of which 2 O are now 2.61 to 2.64 Å away). At a charge of +3, with two unpaired electrons and 79% of the atoms' spin on six O, it has 4 O at 1.96 to 2.00 Å, where Y had 6 O at 2.25 to 2.33 Å (of which 2 O are now 2.59 Å away), and lies 0.6 Å off the site, and 2 O atoms have moved 0.9 Å off their sites, and two O have formed a bond of 1.38 Å. At a charge of 0 the defect has the localised hole. 71% of its orbital is on one O, with 7% on another O nearby. The first O's 3 bonds to Y, of 2.18 to 2.21 Å, lengthen by between 0.07 and 0.14 Å.", "At a charge of +1 it or the atoms near it can rearrange, but the best such structure that was found misses being stable by 0.02 eV where it comes nearest: it has 4 O at 1.95 to 2.03 Å, where Y had 6 O at 2.25 to 2.33 Å (of which 2 O are now 2.69 to 2.80 Å away), and lies 0.6 Å off the site, and one O atom has moved 1.4 Å off its site, and two O have formed a bond of 1.53 Å.", "At a charge of 0 the defect can capture an electron from the conduction-band bottom, which frees 4.22 eV. The atoms then move, by 2.4 amu^½ Å in mass-weighted distance, and give 1.06 eV to phonons, so the emission peaks at 3.17 eV. Of that relaxation, 0.33 eV is the correction for the cell's size, mostly for the ions' polarisation beyond it. The motion and its forces are only those within the cell. By the forces that set off that motion, the phonons' mean energy is 49 meV, and so the Huang–Rhys factor is 22. That makes the band 0.53 eV wide at half its height in the cold, and 0.62 eV at 300 K. The two states' parabolas cross 2.4 eV up, which is the classical barrier to capture without light. Any error in HSE06's gap passes into these energies. Stiff modes rule the phonons' mean energy, so the Huang–Rhys factor is a lower bound. The electron is taken from its band's edge, though by this method it first traps itself in this crystal, by perhaps 0.41 eV, which would lower the zero-phonon line by as much. In our tests in GaN, this method's emission peaks were 0.15 to 0.9 eV too low.", "The levels on the other site are only for information, and are from r²SCAN's energies in the first supercell, counted from HSE06's valence-band top. On Y1 it costs as much in mid-gap, and has (+1/0) unsettled at 0.80 eV; (0/−1) at 1.25 eV.", "These further numbers aren't settled. A state at a charge of +2 isn't counted, since this method can't put a further, loosely held hole on the same footing as the trapped first one. If it is counted, then by r²SCAN's own states, at +3, +2, +1, 0 and −1, without the trapped one, (+3/+2) lies 0.62 eV above the valence-band top, and (+2/+1) lies 0.73 eV above the valence-band top.", "There is only a bound on the energy at a charge of +2, so the levels on either side aren't settled. By this method a hole also traps itself in the perfect crystal, by 0.51 eV, so no more than the rest of its depth binds it to the defect.", "These numbers aren't settled, and are only for information. The charges that came out stable are +3, 0 and −1. With the Fermi level at the valence-band top, the formation energy came out at 5.94 eV or less at a charge of +2. A bound isn't a run's energy, but that of the next charge with a weakly bound carrier added. Counted from the valence-band top, the runs put the level (+3/0) at 0.66 eV.", "O₂ is taken as no richer than at 1000 K and 1 bar, and all else is at 0 K. With the Fermi level less than 1.70 eV below the conduction-band bottom its energy is below zero, so it would form until it had pushed the Fermi level back.", "No charge more negative than −1 was calculated, so any level at which this Zn takes electrons into its own s shell is missing. Each charge's spin was chosen at a k-point that splits degenerate levels, and in PBEsol unless another came close there, so a higher one may be the true one. Only the nearest neighbours are listed, so longer bonds may be left out. An element's sites are numbered in the order in which the structure lists them. HSE06 often makes so wide a gap too narrow, by a few tenths of an eV or, in the widest, by over 2 eV, so levels may lie further from one edge or both than is given, and one just inside the true gap may be missed. The edges' error also passes into the formation energies of charged states, and of those with a shallow or localised carrier.", "This defect has no settled list of stable charges in r²SCAN, so the functionals aren't compared on those, or on whether it has donor or acceptor levels. No level has a value in two of them. These results aren't independent: the hybrid starts from r²SCAN's structures and spins and tries no other charge, and r²SCAN takes HSE06's band edges. The defect wasn't calculated in DD-RSH-CAM.", "Across a series of dopants on Y's site in this crystal, r²SCAN, HSE06 and DD-RSH-CAM mostly agree on the trend of the levels that all three give as values. Among 10 dopants, 11 pairs of those levels have the same charges and lie at least 5% of the gap apart in some functional, and all three put 9 of these pairs in the same order. That leaves out any level that one of them doesn't settle, on which they may agree less. On whether a dopant can turn positive, negative, both or neither anywhere in the gap, they agree for 6 of the 8 whose stable charges all three give.", "The remaining notes are on the crystal's structure and ground state.", "Only estimates put some other structures of this formula higher, so one may still be lower. They rest partly on a stored DFT result in ABINIT's r²SCAN, shifted by a fit to the scale of our DFT code's r²SCAN, and partly on structures that a learned potential relaxed, and DFT didn't."]}, "run_times": {"this_property": ["Our DFT code, r²SCAN single point (40 atoms, 3×3×3 k-mesh): 11 s on 4 vCPUs (Intel Xeon 6975P-C).", "Our DFT code, HSE06 single point with band energies (40 atoms, 2×2×2 k-mesh, bands at 2 k-points): 1.7 min on 16 vCPUs (AMD EPYC).", "Our DFT code, r²SCAN single point with band energies (40 atoms, 32 k-points, bands at 4 k-points): 79 s on 4 vCPUs (AMD EPYC 7R43).", "Our DFT code, r²SCAN DFPT Γ-point phonons, permittivity and Born charges with their ground state (40 atoms, 3×3×3 k-mesh, further k-points of its own for the field's response): 6 s on one H100 GPU.", "pydefect, finite-size charge corrections, 73 runs: 2 to 6 s each on 4 vCPUs, summing to 3.1 min.", "Its runs, timed or not, include those on the perfect crystal, and any on an element, but not those behind its hull of competing phases."]}}